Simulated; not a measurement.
{"formula": "FeP4O11", "space_group": "P-1", "property": "relaxed structure and formation energy", "method": {"name": "r²SCAN+U (U = 2.5 eV on Fe)", "program": "dft", "known_error": "On oxides and halides with a U in our tests, it missed measured formation enthalpies by 0.03 eV per atom and volumes by 1% on average. Its competing phases and elements may have used any of our builds. Put on one zero, their energies agreed within 0.13 meV per atom in nine of ten, but about one magnetic run in fifty ended in another state."}, "notes": ["The hull is built from a list of measured and predicted phases of these elements, in the same method. Most of those were relaxed by a learned potential and then loosely by DFT, which in a few left the potential's cell as it was.", "The energies of the metals with a U, and of O₂, F₂ and Cl₂, each have a shift that is fitted to measured formation enthalpies.", "A label such as Fe1 counts that element's sites, in the structure's order.", "The formation energy is relative to Fe's fitted energy, black P (measured enthalpies usually start from red P or else from white P, which lies higher) and O₂'s fitted energy.", "In our tests on oxides, the gap in r²SCAN with a U missed measured ones by 0.5 eV on average, and was about as often too wide as too narrow.", "r²SCAN+U can choose the wrong magnetic order, or give one to a crystal that really has none."], "caution": "Some of these results are doubtful; see the notes after them.", "structure": {"cell": {"a": 9.208, "b": 9.269, "c": 10.697, "alpha": 108.88, "beta": 107.73, "gamma": 91.01}, "sites": [["Fe", "2i", 0.2272, 0.2689, 0.0017], ["Fe", "2i", 0.2561, 0.7814, 0.5197], ["P", "2i", 0.09, 0.4466, 0.2527], ["P", "2i", 0.098, 0.2272, 0.4099], ["P", "2i", 0.0976, 0.904, 0.2595], ["P", "2i", 0.2369, 0.5759, 0.8855], ["P", "2i", 0.2641, 0.9126, 0.0569], ["P", "2i", 0.4148, 0.1122, 0.7866], ["P", "2i", 0.4313, 0.25, 0.5727], ["P", "2i", 0.4404, 0.5874, 0.7238], ["O", "2i", 0.0304, 0.7621, 0.5367], ["O", "2i", 0.0543, 0.1888, 0.8026], ["O", "2i", 0.0807, 0.3336, 0.1146], ["O", "2i", 0.0853, 0.0851, 0.2765], ["O", "2i", 0.0873, 0.5315, 0.7535], ["O", "2i", 0.1396, 0.3661, 0.3707], ["O", "2i", 0.1818, 0.8566, 0.1426], ["O", "2i", 0.1864, 0.5963, 0.3162], ["O", "2i", 0.1985, 0.0301, 0.0016], ["O", "2i", 0.2078, 0.9095, 0.3948], ["O", "2i", 0.2376, 0.512, 0.9936], ["O", "2i", 0.2497, 0.2282, 0.5309], ["O", "2i", 0.2642, 0.7587, 0.9358], ["O", "2i", 0.2933, 0.9855, 0.6917], ["O", "2i", 0.3149, 0.64, 0.6314], ["O", "2i", 0.3669, 0.5258, 0.8207], ["O", "2i", 0.3907, 0.2357, 0.9045], ["O", "2i", 0.412, 0.3155, 0.1913], ["O", "2i", 0.4358, 0.9638, 0.1511], ["O", "2i", 0.4789, 0.4272, 0.6311], ["O", "2i", 0.4846, 0.1964, 0.7014], ["O", "2i", 0.4941, 0.1761, 0.461]], "relaxed_in": "r²SCAN+U (U = 2.5 eV on Fe)", "before_relaxation": {"source": "a measured one from the Crystallography Open Database", "space_group": "P-1", "cell": {"a": 9.21, "b": 9.248, "c": 10.693, "alpha": 108.98, "beta": 108.25, "gamma": 90.77}, "sites": [["Fe", "2i", 0.2278, 0.2698, 0.0008], ["Fe", "2i", 0.2556, 0.7789, 0.5203], ["P", "2i", 0.0891, 0.446, 0.2541], ["P", "2i", 0.0967, 0.2273, 0.4113], ["P", "2i", 0.098, 0.9048, 0.2592], ["P", "2i", 0.2366, 0.5764, 0.8881], ["P", "2i", 0.263, 0.9138, 0.0573], ["P", "2i", 0.415, 0.1095, 0.7846], ["P", "2i", 0.4316, 0.2499, 0.5739], ["P", "2i", 0.4406, 0.5863, 0.7284], ["O", "2i", 0.0296, 0.7632, 0.5348], ["O", "2i", 0.0535, 0.1895, 0.8063], ["O", "2i", 0.0813, 0.3331, 0.1167], ["O", "2i", 0.0827, 0.0851, 0.278], ["O", "2i", 0.0874, 0.529, 0.7549], ["O", "2i", 0.1348, 0.3658, 0.3719], ["O", "2i", 0.1833, 0.8607, 0.1447], ["O", "2i", 0.1872, 0.5948, 0.3197], ["O", "2i", 0.197, 0.031, 0.001], ["O", "2i", 0.2067, 0.9083, 0.3948], ["O", "2i", 0.2382, 0.5132, 0.9962], ["O", "2i", 0.2502, 0.2296, 0.5318], ["O", "2i", 0.261, 0.7586, 0.9373], ["O", "2i", 0.2944, 0.981, 0.6922], ["O", "2i", 0.3154, 0.637, 0.6331], ["O", "2i", 0.3674, 0.5278, 0.8255], ["O", "2i", 0.3903, 0.2353, 0.8987], ["O", "2i", 0.4125, 0.3145, 0.1864], ["O", "2i", 0.4348, 0.9646, 0.1506], ["O", "2i", 0.4813, 0.4261, 0.6404], ["O", "2i", 0.4841, 0.1877, 0.6964], ["O", "2i", 0.494, 0.182, 0.4616]]}}, "values": {"formation_energy_eV_per_atom": -2.266, "energy_above_hull_meV_per_atom": 0, "band_gap_eV": 3.33, "gap_is_direct": true, "least_direct_gap_eV": 3.33, "density_g_per_cm3": 2.9, "volume_Å3_per_atom": 12.75, "magnetic_order": "ferrimagnetic", "kind_of_order_is_decided_in_this_method": false, "net_moment_μB_per_formula_unit": 0.0, "dimensions_of_bonding": 3, "is_polar": false, "nearest_neighbours_Å": {"P–O": 1.45, "Fe–O": 2.02}, "neighbours": {"Fe1 and Fe2": "6 O at 2.02 to 2.28 Å [FeO₆ octahedron, uneven bonds, angles 81 to 97°]", "P1, P2, P3, P4, P5, P6, P7 and P8": "4 O at 1.45 to 1.64 Å", "O1, O2, O3, O8, O9, O10, O14, O15, O17 and O18": "1 P at 1.45 to 1.48 Å and 1 Fe at 2.02 to 2.22 Å (P–O–Fe 135 to 164°)", "O4, O5, O6, O7, O12, O13, O16, O19, O20 and O21": "2 P at 1.55 to 1.64 Å (129 to 147° apart)", "O11 and O22": "1 P at 1.46 Å and 1 Fe at 2.26 to 2.28 Å (P–O–Fe 124 to 134°)"}, "lowest_mixture_of_other_formulas": [{"formula": "FeP2O6", "space_group": "C2/c", "share_of_atoms": 0.562, "formation_energy_eV_per_atom": -2.291, "structure_is_from": "the Materials Project"}, {"formula": "P2O5", "space_group": "Pnma", "share_of_atoms": 0.438, "formation_energy_eV_per_atom": -2.224, "structure_is_from": "the Materials Project"}], "energy_above_that_mixture_meV_per_atom": -5}, "measured": ["Measured at 293 K: a = 9.210 Å, b = 9.248 Å, c = 10.693 Å, α = 108.98°, β = 108.25° and γ = 90.77° (Weil and Glaum, European Journal of Solid State and Inorganic Chemistry, 1998; COD 4030922). The relaxed volume is 0.6% larger. In the measured cell, the relaxed fractional coordinates put every atom within 0.10 Å of its measured place.", "Measured: volume 12.67 Å³/atom (293 K, diffraction)."], "notes_on_the_results": {"notes": ["DFT reaches this structure both by itself and after a learned potential has taken the relaxation's first steps. No distortion of lower symmetry was looked for, except any that an order of spins or orbitals brings, so the crystal may be unstable against one.", "The lowest orders that were compared lie within 1 meV per magnetic atom of each other, so in this method the crystal would order only below about 10 K, if at all, unless other pairs of spins couple more strongly.", "Through its 6 O, each Fe shares corners with 6 P. Through its 4 O, each P shares corners with 1 to 2 Fe and 2 to 3 P (P–O–P 129 to 147°).", "Another structure of this formula, one from the Materials Project in space group P2_1/c, lies 3 meV per atom below the crystal, which counts as a tie, and its volume is about 5% larger.", "The relaxed crystal is itself among the listed phases, one from the Materials Project, and the Materials Project or the COD lists a sample in its space group.", "The magnetic order is undecided, since the lowest states are too close to rank with confidence. Its opposed Fe moments are equal, as in an antiferromagnet, and it counts as ferrimagnetic only because no symmetry relates their sites.", "Occupations of the d shells' natural orbitals, out of 1 for each spin, with U = 2.5 eV on Fe: Fe1, majority 1.00 × 3, 0.99 × 2 and minority 0.99, 0.10, 0.06, 0.03, 0.02; Fe2, majority 1.00 × 3, 0.99 × 2 and minority 0.99, 0.10, 0.06, 0.03, 0.02.", "The electrons with a U may settle in several states, and this is the lowest that a search found in this cell.", "The band gap is direct, at Γ. Both edges of the gap belong to the spin of the positive moments. The valence bands are as high at the zone-boundary point k = (0, 0.5, 0), to within 0.01 eV. Here k is in the reciprocal axes of the conventional cell."]}, "run_times": {"relaxation_and_ground_state": ["The learned potential PET-OMat, first guess at the structure, which DFT may not use (64 atoms): 17 s on 4 vCPUs (Intel Xeon).", "r²SCAN+U single point, 51 runs: from 13 s (64 atoms, 18 k-points, light settings) to 7.7 min (64 atoms, 48 k-points, spin-polarised) on 16 vCPUs, summing to 64 min.", "r²SCAN+U search for the lowest filling of the orbitals, 3 runs (64 atoms, 8 k-points, spin-polarised, light settings): 5.3 to 16 min each on 16 vCPUs (AMD EPYC), summing to 36 min.", "r²SCAN+U relaxation, 2 runs (64 atoms, spin-polarised): 1.9 min (12 k-points, 6 steps) and 4.2 min (18 k-points, 11 steps) on 16 vCPUs (AMD EPYC).", "r²SCAN+U single point with band energies, 2 runs (64 atoms, 48 k-points, spin-polarised): 97 s (bands at 14 k-points) and 3.1 min (bands at 77 k-points) on 16 vCPUs (AMD EPYC).", "Together these used 29 vCPU-hours."]}}